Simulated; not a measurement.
{"formula": "Cr3Nb(PO4)6", "space_group": "R3", "property": "refractive index and optical absorption", "method": {"name": "r²SCAN+U by independent particles, moved to HSE06's gap, without excitons, local fields, phonons or spin–orbit coupling", "program": "dft"}, "notes": ["Those differ slightly, which adds to the error of any difference between the runs, and can by itself fail a check.", "HSE06 can hold up moments and open a false gap in a compound that is really a metal, as many with one d electron or a mixed valence are.", "Coordinates of k are in the reciprocal axes of the conventional cell.", "The remaining notes are on the crystal's structure and ground state.", "r²SCAN+U can choose the wrong magnetic order, or give one to a crystal that really has none."], "caution": "Some of these results are doubtful; see the notes after them.", "values": {"refractive_index_at_589_nm": null, "onset_of_direct_absorption_at_1_per_μm_eV": null}, "structure": {"cell": {"a": 8.313, "c": 21.747}, "sites": [["Cr", "3a", 0, 0, 0], ["Cr", "3a", 0, 0, 0.2137], ["Cr", "3a", 0, 0, 0.5041], ["Nb", "3a", 0, 0, 0.721], ["P", "9b", 0.0061, 0.2879, 0.6067], ["P", "9b", 0.011, 0.7287, 0.1105], ["O", "9b", -0.0135, 0.7996, 0.7703], ["O", "9b", 0.018, 0.8232, 0.0494], ["O", "9b", 0.0641, 0.2142, 0.2612], ["O", "9b", 0.0753, 0.2112, 0.5558], ["O", "9b", 0.1479, 0.4716, 0.3338], ["O", "9b", 0.1546, 0.4919, 0.6144], ["O", "9b", 0.1928, 0.7322, 0.8292], ["O", "9b", 0.2028, 0.7545, 0.123]], "relaxed_in": "r²SCAN+U (U = 1 eV on Cr)", "starting_structure": "a calculated one from the Alexandria database"}, "ground_state": {"method": "r²SCAN+U", "program": "dft", "energy_above_hull_meV_per_atom": 55, "magnetic_order": "ferromagnetic"}, "notes_on_the_results": {"notes": ["The unshifted direct gap is under 0.15 eV. The dipoles grow as one over that gap, and a shift doesn't shrink them, so the absorption near the edge can be far too high. So none of the figures in these notes is given as a value.", "Optical spectrum by independent particles, in the DFT code with r²SCAN+U, without excitons, local fields, phonons or spin–orbit coupling. Every transition is moved up by 0.87 eV, which makes the least direct gap 0.93 eV, as in HSE06. The band gap in HSE06 is 0.90 eV, and without phonons nothing is absorbed between the two.", "The transition across r²SCAN+U's least direct gap, at a point near k = (0.37, 0.35, 0.03), is weak: its Kane energy 2|p|²/m is 0.02 eV, as a mean over polarisations. No transition at that point up to 3.0 eV higher has a mean Kane energy of 1 eV. But absorption is strong just above that gap, from transitions at other k-points, so this one doesn't describe the edge, which is given no Kane energy.", "Averaged over polarisations, absorption reaches 1 per μm (10⁴ cm⁻¹) at 0.93 eV, which is 0.03 eV above the band gap of 0.90 eV, and 10 per μm at 0.93 eV. At 589 nm (2.10 eV) it is 32 per μm.", "Up to 8 eV, the mean ε₂ has peaks of 19 at 1.0 eV and 3.3 at 5.5 eV.", "With the ions held, the mean permittivity is 9.64 in the static limit, for a long-wave index of 3.10 and a birefringence of 0.051. At 589 nm the mean refractive index is 1.61 (1.78 across c and 1.20 along c), with a birefringence of 0.585. That photon's energy lies above the direct gap, so the index there is the real part of a complex one, and can change fast with the wavelength. The mean index doesn't rise from 656 nm to 486, where it is 1.69 and 0.91, so it has no Abbe number.", "Sunlight (AM1.5G) offers 52.1 mA/cm² above the band gap of 0.90 eV, of which a film 500 nm thick on a mirror, with no reflection at its front, absorbs 51.7. With only the radiative loss of a perfect absorber with that gap, the film's efficiency would be 29.4%.", "The shift exceeds the gap that it corrects, so the strength of the absorption near the edge is uncertain. In a magnet one shift for all transitions is crude, and those within an ion's own shell, which colour many such crystals, are missing.", "The remaining notes are on the crystal's structure and ground state.", "The Cr ions lie on a symmetry axis and, by a rough count from the net moment, may have their d level partly filled, and no run started from a Jahn–Teller distortion that alternates from ion to ion. So r²SCAN+U could have missed a gap that needs such a distortion, or an order of the orbitals or charges.", "In our tests on oxides of tetravalent or pentavalent Cr, so narrow a gap in r²SCAN with a U was typically a quarter of HSE06's. So it may be several times too narrow, though the only one that we could set against measurement was too wide."], "on_the_method": {"known_error": "Our tests don't cover a spectrum that fails its checks."}}, "run_times": {"this_property": ["HSE06 single point with band energies, 3 runs (34 atoms, 16 k-points, spin-polarised): from 2.7 min (bands at 6 k-points) to 6.7 min (bands at 19 k-points) on 16 vCPUs (AMD EPYC), summing to 16 min.", "PBEsol+U single point, 3 runs (34 atoms, 9 k-points, spin-polarised): 27 s to 4.7 min each on 4 vCPUs (AMD EPYC), summing to 8.8 min.", "PBEsol+U search for the lowest filling of the orbitals (34 atoms, 9 k-points, spin-polarised, light settings): 5.2 min on 4 vCPUs (AMD EPYC).", "PBEsol+U single point, 3 runs (34 atoms, 9 k-points, spin-polarised): 28 to 49 s each on 4 vCPUs (AMD EPYC), summing to 1.9 min.", "HSE06 single point with band energies (34 atoms, 16 k-points, bands at 6 k-points, spin-polarised): 31 min on 16 vCPUs (AMD EPYC).", "r²SCAN+U single point with independent-particle optics, 2 runs (34 atoms, 6×6×6 k-mesh, spin-polarised): 3.0 min (1 k-point for the optics, 59 empty bands) and 1.9 h (116 empty bands) on 16 vCPUs (AMD EPYC).", "Together these used 44 vCPU-hours."]}}